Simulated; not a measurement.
{"formula": "Sr(BF4)(PF6)", "space_group": "P-62m", "property": "electronic permittivity and Born charges", "method": {"name": "HSE06 perturbation theory, with the ions held, on the structure from r²SCAN", "program": "dft", "known_error": "In our tests of HSE06 on 19 crystals without moments, the electronic permittivity was typically 2% from the measured one, and at worst 35% too low."}, "notes": ["The indices and the reflectance, at normal incidence, hold well below the gap and above the vibrations, and the polarisability is by Clausius and Mossotti's relation. A single permittivity is a mean over directions, and the single index and the reflectance follow from the mean electronic permittivity. The principal indices are listed lowest first, and the birefringence is their spread.", "Tensors have x along a and y in the plane of a and b, and a Born tensor is that of the atom at its site's listed position, with a row for each direction of the field. An element's sites are numbered in the structure's order.", "The remaining notes are on the crystal's structure and ground state.", "The gap of a halide in r²SCAN is typically 25 to 35% too narrow, by our tests."], "caution": "Some of these results are doubtful; see the notes after them.", "structure": {"cell": {"a": 10.005, "c": 5.909}, "sites": [["Sr", "1a", 0, 0, 0], ["Sr", "2d", "1/3", "2/3", 0.5], ["B", "3g", 0.2485, 0, 0.5], ["P", "3f", 0.5589, 0, 0], ["F", "3f", 0.4006, 0, 0], ["F", "3f", 0.7199, 0, 0], ["F", "6i", 0.1685, 0, 0.3064], ["F", "6k", 0.1312, 0.3955, 0.5], ["F", "12l", 0.1329, 0.6268, 0.1942]], "relaxed_in": "r²SCAN", "starting_structure": "a guess, made by putting other elements into another crystal's structure, and relaxing or resizing it with learned potentials"}, "values": {"electronic_permittivity": 1.84, "refractive_index": 1.36, "principal_refractive_indices": [1.354, 1.354, 1.358], "birefringence": 0.003, "reflectance_below_the_gap": 0.023, "electronic_polarisability_Å3_per_formula_unit": 8.9, "electronic_permittivity_tensor": [[1.83, 0, 0], [0, 1.83, 0], [0, 0, 1.84]], "born_charges_e": [{"site": "Sr1", "mean": 2.6, "tensor": [[2.49, 0, 0], [0, 2.49, 0], [0, 0, 2.82]]}, {"site": "Sr2", "mean": 2.58, "tensor": [[2.61, -0.02, 0], [0.02, 2.61, 0], [0, 0, 2.53]]}, {"site": "B", "mean": 2.46, "tensor": [[2.52, 0, 0], [0, 2.42, 0], [0, 0, 2.45]]}, {"site": "P", "mean": 4.0, "tensor": [[3.75, 0, 0], [0, 4.16, 0], [0, 0, 4.08]]}, {"site": "F1", "mean": -0.77, "tensor": [[-1.09, 0, 0], [0, -0.6, 0], [0, 0, -0.61]]}, {"site": "F2", "mean": -0.87, "tensor": [[-1.42, 0, 0], [0, -0.6, 0], [0, 0, -0.59]]}, {"site": "F3", "mean": -0.93, "tensor": [[-0.99, 0, -0.53], [0, -0.57, 0], [-0.51, 0, -1.25]]}, {"site": "F4", "mean": -0.94, "tensor": [[-0.73, -0.38, 0], [-0.38, -1.51, 0], [0, 0, -0.58]]}, {"site": "F5", "mean": -0.91, "tensor": [[-0.99, -0.21, -0.45], [-0.2, -0.67, -0.2], [-0.44, -0.21, -1.08]]}]}, "ground_state": {"method": "r²SCAN", "program": "dft", "energy_above_hull_meV_per_atom": 0, "magnetic_order": "none"}, "notes_on_the_results": {"notes": ["The structure's stability wasn't tested in HSE06. In r²SCAN a vibration at Γ is imaginary, at 39i cm⁻¹."]}, "run_times": {"this_property": ["HSE06 single point (39 atoms, 12 k-points): 25 s on 16 vCPUs (AMD EPYC).", "HSE06 DFPT permittivity and Born charges with their ground state (39 atoms, 12 k-points, further k-points of its own for the field's response): 71 s on 32 vCPUs (AMD EPYC).", "Together these used 45 vCPU-minutes."]}}